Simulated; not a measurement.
{"formula": "Zr3Ir2Pd", "space_group": "Cmmm", "property": "orbital make-up of the electronic states", "method": {"name": "r²SCAN, with Löwdin's projections of the states", "program": "our DFT code", "known_error": "In our tests on 61 crystals, our DFT code and VASP agreed within 0.05 eV on a centre and 1 point on a share nine times in ten, but another choice of orbitals often changes a share by 10 to 60% of itself, and typically moves a centre by 0.1 eV, or by 0.3 for an early metal's d and 0.7 for a metal's p."}, "notes": ["Our DFT code projects the states on free atoms' orbitals, made orthogonal by Löwdin's method, and our own script averages over energy, so counts and shares are approximate.", "A shell's centre is the mean energy of the middle 80% of its filled states, over all its element's atoms, and its marks are the means around their 10% and 90% points. Its count includes its share of the bonds, so a formally empty shell has one too.", "Energies are from the Fermi level, and states are counted down to −12 eV, or −17 for Zr 4d. A shell may have gaps between its marks, so its centre is a mean and needn't be a level. Weight in a distant band can pull a mark far out, and the centre too.", "Densities of states are of both spins, and are converged to about 5%, except beside narrow peaks and in dips. Those at the Fermi level are averaged over about 0.1 eV, so beside a steep edge they take in its tail.", "The rest of the states lies in shells that aren't named, such as most elements' outer s, or in no orbital, as between the atoms. Most metals' empty p shells aren't projected on, so their neighbours' counts and shares take in part of that weight.", "These states are calculated without spin–orbit coupling, which would split Ir 5d."], "structure": {"cell": {"a": 4.839, "b": 14.412, "c": 3.1}, "sites": [["Zr", "2a", 0, 0, 0], ["Zr", "4i", 0, 0.332, 0], ["Ir", "4j", 0, 0.168, 0.5], ["Pd", "2c", 0.5, 0, 0.5]], "relaxed_in": "r²SCAN", "starting_structure": "a calculated one from the Alexandria database"}, "values": {"filled_shells": {"Zr 4d": {"electrons_per_atom": 3.0, "centre_eV": -3.06, "lower_mark_eV": -5.2, "upper_mark_eV": -0.4}, "Ir 5d": {"electrons_per_atom": 8.0, "centre_eV": -3.45, "lower_mark_eV": -4.9, "upper_mark_eV": -1.8}, "Pd 4d": {"electrons_per_atom": 9.2, "centre_eV": -3.81, "lower_mark_eV": -4.9, "upper_mark_eV": -2.0}}, "states_at_the_fermi_level_per_eV_per_atom": 0.74, "mean_states_per_eV_per_atom_in_ranges_from_the_fermi_level": {"−1.5 to 0 eV": 0.53, "−0.3 to 0 eV": 0.7, "0 to 0.3 eV": 0.7, "0 to 1.5 eV": 1.1}, "shares_at_the_fermi_level_percent": {"Zr 4d": 60, "Ir 5d": 17, "Pd 4d": 8, "the rest": 15}, "states_at_the_fermi_level_per_eV_per_atom_of_its_element": {"Zr 4d": 0.89, "Ir 5d": 0.38, "Pd 4d": 0.36}}, "ground_state": {"method": "r²SCAN", "program": "our DFT code", "energy_above_hull_meV_per_atom": 94, "magnetic_order": "none"}, "notes_on_the_results": {"notes": ["Within 1.5 eV of the Fermi level the density of states, per eV and atom and averaged over about 0.1 eV, is highest (1.28) at +0.60 eV. Within 1.5 eV of the Fermi level it is lowest (0.32) at −1.40 eV."]}, "run_times": {"this_property": ["Our DFT code, r²SCAN single point with density of states (6 atoms, 704 k-points, 4,116-point k-mesh for the density of states): 34 s on 16 vCPUs (Intel Xeon)."]}}